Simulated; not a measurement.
{"formula": "MnNi14Ge", "space_group": "P4/mmm", "property": "electric field gradients and quadrupole couplings", "method": {"name": "r²SCAN", "program": "our DFT code", "known_error": "In our tests on 74 crystals, none a known magnet or with a U, 83 quadrupole couplings lay typically 10% from the measured ones, but small ones can be far off, and in four salts with nearly degenerate d orbitals Fe's Mössbauer splittings were mostly 1.6 to 3 times too large."}, "notes": ["The gradients are for atoms at rest. Vzz is the tensor's principal value of largest size. A coupling is the size of eQVzz/h, for the isotope's tabulated quadrupole moment Q (Stone, IAEA, INDC(NDS)-0833, 2021). A site's number counts its element's sites in the structure's order.", "The gradients are those of the magnetic state, whose order, uneven filling of the orbitals or slight distortion can give a site a gradient or an asymmetry that the structure's symmetry forbids. Where it makes a site's atoms differ, the largest is given. An NQR line leaves out the hyperfine field of that order, which would split it.", "The remaining notes are on the crystal's structure and ground state.", "r²SCAN can give a metal moments that are too large, or that the real one lacks, and can choose the wrong order."], "caution": "Some of these results are doubtful; see the notes after them.", "structure": {"cell": {"a": 4.967, "c": 7.033}, "sites": [["Mn", "1a", 0, 0, 0], ["Ni", "1b", 0, 0, 0.5], ["Ni", "1d", 0.5, 0.5, 0.5], ["Ni", "2e", 0, 0.5, 0.5], ["Ni", "2f", 0, 0.5, 0], ["Ni", "8r", 0.2506, 0.2506, 0.2555], ["Ge", "1c", 0.5, 0.5, 0]], "relaxed_in": "r²SCAN", "starting_structure": "a calculated one from the Alexandria database"}, "values": {"sites": {"Mn": {"Vzz_1e21_V_per_m2": -0.86, "asymmetry": 0.0, "Vzz_axis": "along c", "isotope": "55Mn", "quadrupole_coupling_size_MHz": 6.89, "highest_NQR_line_MHz": 2.07}, "Ni1": {"Vzz_1e21_V_per_m2": 1.31, "asymmetry": 0.0, "isotope": "61Ni", "quadrupole_coupling_size_MHz": 5.13, "highest_NQR_line_MHz": 2.56}, "Ni2": {"Vzz_1e21_V_per_m2": -0.76, "asymmetry": 0.0, "isotope": "61Ni", "quadrupole_coupling_size_MHz": 2.98, "highest_NQR_line_MHz": 1.49}, "Ni3": {"Vzz_1e21_V_per_m2": 1.18, "asymmetry": 0.23, "isotope": "61Ni", "quadrupole_coupling_size_MHz": 4.62, "highest_NQR_line_MHz": 2.33}, "Ni4": {"Vzz_1e21_V_per_m2": -0.52, "asymmetry": 0.53, "isotope": "61Ni", "quadrupole_coupling_size_MHz": 2.04, "highest_NQR_line_MHz": 1.07}, "Ni5": {"Vzz_1e21_V_per_m2": -1.09, "asymmetry": 0.8, "isotope": "61Ni", "quadrupole_coupling_size_MHz": 4.25, "highest_NQR_line_MHz": 2.34}, "Ge": {"Vzz_1e21_V_per_m2": null}}}, "ground_state": {"method": "r²SCAN", "program": "our DFT code", "energy_above_hull_meV_per_atom": 31, "magnetic_order": "ferromagnetic"}, "notes_on_the_results": {"notes": ["In 10²¹ V/m², Vzz comes out as −0.22 (asymmetry 0.00) at Ge. That isn't given as a value, since it changes much with the k-points.", "At Mn, a coarser mesh of k-points changes the gradient by 7%.", "By Löwdin's projections, Mn's d orbitals hold 5.69 electrons, and dxy + dx²−y² − (dxz + dyz)/2 − dz² is −0.03, with z along the axis of Vzz. These counts move charge from anions to cations, so they compare only between sites with like neighbours, and to about 0.03 electron. A positive imbalance makes Vzz more positive, but uneven p orbitals, which aren't counted, often outweigh it.", "The gradient at Ni1, Ni2, Ni3, Ni4 and Ni5 is less sure than the known error says. In our repeats of gradients over 0.3 × 10²¹ V/m² that passed our other checks, our DFT code's and VASP's sizes differed by over a quarter at 17 of 48 sites of Ni and 12 of 44 of Ir, against 4% of all others.", "At Ni1, Ni2, Ni3, Ni4 and Ni5, a coarser mesh of k-points may change the gradient by up to a quarter, or by 0.04 × 10²¹ V/m² where it is small.", "Where the asymmetry is near 1, Vzz's sign and axis say little."]}, "run_times": {"this_property": ["Our DFT code, r²SCAN single point with electric field gradients, 2 runs (16 atoms, spin-polarised): 71 s (490 k-points) and 2.1 min (1,134 k-points) on 16 vCPUs (AMD EPYC).", "Our DFT code, r²SCAN single point (16 atoms, 1,210 k-points, spin-polarised): 2.4 min on 16 vCPUs (AMD EPYC).", "Together these used 91 vCPU-minutes."]}}